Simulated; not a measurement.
{"title": "A matched pair for the selective deposition of Mo: Mo(C₆H₆)₂, with no inhibitor, on Mo(110) and on AlN", "precursor": "Mo(C₆H₆)₂ [bis(benzene)molybdenum]", "co-reactant": "H₂ [hydrogen]", "series": ["Selective deposition: each precursor, with no inhibitor, on two surfaces. The first is bare Mo(110), and the second is AlN(0001), with NH₂ on three in four of the top Al atoms and NH₃ on the rest", "Selective deposition: Mo(C₆H₆)₂ [bis(benzene)molybdenum], with no inhibitor, on two surfaces. The first is bare Mo(110), and the second is each member in turn"], "method": "Plane-wave PAW DFT, on periodic slabs. Learned potentials quenched any glass and proposed the poses and paths, and r²SCAN+rVV10 refined the lowest, so it gives the structures, bond lengths and charges. The other functionals' energies are single points on those structures, with hybrids only where the slab has a gap. A lower pose or path may exist, and only a few sorts of first reaction were searched.", "known_errors": "Such calculations failed our test of whether they predict a measured selectivity. A kinetic rule, which we fixed beforehand, turned their energies into a call of growth on one surface, on the other, or with no selectivity. It was right for 22 of 50 published cases (44%), where always saying “no selectivity” is right for 25. Of the 25 selective cases it got 6 and had 3 backwards, and it called 9 of the other 25 selective. Where all the functionals agreed it was right for 19 of 38. On 24 further cases it got 11, as does that same guess. This tests the slabs, the energies and that rule together, and says nothing of any one energy's accuracy. The simpler comparisons of rates that are given here weren't tested themselves, and neither they nor the methods' agreement should be read as a forecast of whether or where a film grows. Each surface is one small, ideal patch, which is taken to stay as it is. A rate is that of the most reactive site that was found, however scarce, so a face with few such sites can seem as reactive as one with many. Steps, grain boundaries, dirt, later reactions, the precursor's decomposition in the gas and the growth of nuclei are left out, so a ratio of first steps' rates isn't a film's selectivity. This method's transition states missed our check against measurements: r²SCAN+rVV10 put 18 of 19, mostly of small molecules on silicon and metals, lower against the gas than experiments do, and was off by 0.38 eV on average (76% of their mean size, or 3.7 decades in a rate at 250 °C), and rev-vdW-DF2 by 0.30 eV (59%). A second check judged r²SCAN+rVV10's mean errors by pass marks that we fixed beforehand. Its measurements are mostly of small molecules, and its desorptions mostly of weakly bound ones, near 200 K. The 55 free-energy barriers to desorption from metals were 22% off, mostly too high, which passes, but is no better than guessing one value for all (rev-vdW-DF2 was 30% off, mostly too low, and misses). Without Au and Ag r²SCAN+rVV10's error is 32%, which would miss. The 31 on bare oxides and graphite were 18% off, which passes (rev-vdW-DF2 was 29% off, and misses). The 20 prefactors of desorption were 1.5 decades off, mostly too high, which only just passes, but is no better than guessing one value for all. The 16 free-energy barriers to a first reaction on metals were 26% off, mostly too low, which misses (rev-vdW-DF2 was 26% off, mostly too low, and misses). The 14 free-energy barriers to a layer's decomposition on metals were 51% off, mostly too high, which misses, and is no better than guessing one value for all (rev-vdW-DF2 was 50% off, and misses). The worst was four times too high, in a perfect layer that left its fragments no free site, and 3 more layers gave no value. The 10 chances that a precursor reacts at a collision were 4.2 decades off, too high in 8, which misses, and is no better than guessing one value for all (rev-vdW-DF2 was 4.0 decades off, too high in 8, and misses). About half of those references are our estimates from the dose that saturates a face, whereas the calculation is for its best site. The 12 chances that H₂ or CH₄ reacts at a collision with a metal were 1.6 decades off, too high in 12, which passes (rev-vdW-DF2 was 1.0 decades off, too high in 10, and passes). The 43 full layers' densities were 27% off, which misses. On metals the outcome was right for 42 of 43 molecules that react on heating, and 18 of 27 that leave whole, which misses. Another 5 of its slowest cases hadn't ended. No rate was checked for a precursor of Mo, Ru or Hf, on a native oxide, or for any precursor on a layer.", "definitions": "Energies are electronic ones, in eV, with no zero-point term. A binding energy, a top and a reaction energy count from the surface and the molecule apart, and are negative where they lie lower. A reaction's top is its highest saddle, or what stands in for one, and its products may lie higher still. Its barrier is that top above the whole molecule's bound state, as it's given. No barrier was searched between that state and the gas or a path's start, so the desorption barrier is taken as the binding's size. A reaction's values are those of the site where its path was followed, and its product may lie lower at another. A table of the fastest reaction's rates takes each method's own fastest at each temperature. A star marks what is bound to the surface, and ·H a molecule or ligand that has taken up a hydrogen.", "rates": {"about": "Rates are by transition-state theory, from each named method's energies on r²SCAN+rVV10's structures, with a value for each temperature. The spread is the range of the methods' logarithms. rev-vdW-DF2 and optB88-vdW are close kin, so their agreement shows little. Gases are ideal, with their translation, rigid rotation, symmetry number and spin. Calculated vibrations are r²SCAN+rVV10's harmonic ones, of the whole molecule and of the surface's light atoms that it engages. A small imaginary one counts as real, and any under 50 cm⁻¹ is raised to that. Estimated vibrations come from a rule of ours, which turns a gas's rigid motions into soft vibrations and is fitted to calculated ones, so their prefactors are only typical ones. On 919 calculated states, most of them outside that fit, it misses the free energy's thermal part by 12% on average (about 13-fold in a rate at 280 °C), and by far more with bulky ligands, so it's shifted to match a like calculated state where there is one. Where H₂ meets a precursor's fragment, the estimate for a top or an added product is instead the median of the like calculated ones, which misses those by 7% on average. Every site is taken to cover 0.2 nm², to match the calculated one, to ignore its neighbours and to trap each molecule that strikes it while it's empty. Desorption follows from that by detailed balance. “At once” marks a constant over kT/h, about 10¹³ s⁻¹, where this theory fails and no spread is given. A reaction's rate is how fast an unreacted site is converted for good, if that were its only reaction. A product can fall back until its by-product leaves, or until a further step uses it up, which is assumed to take a second. Only the time that a site spends unreacted is counted, so a rate can exceed that step's. An H atom that splits off an arriving molecule on a metal is assumed not to return. The rate includes the wait for a molecule, so it can't exceed the collisions, and methods that all reach that limit may still differ on the barrier. Tunnelling, other conformers and a weakly bound molecule's free gliding are left out, so the spread isn't the whole error. These are single steps on an ideal face, and not rates of growth.", "celsius": [150, 250, 350], "pressures_Pa": {"precursor": 10, "co-reactant": 100}}, "surfaces": {"Mo(110)": {"is": "bare Mo(110)", "work_function_eV": {"r²SCAN+rVV10": 4.74}}, "AlN": {"is": "AlN(0001), with NH₂ on three in four of the top Al atoms and NH₃ on the rest", "note": "The slab is undoped, so the field of the crystal's spontaneous polarisation isn't screened by carriers. Its lowest empty level lies at its back, which narrows its gap and can take an adsorbate's electron.", "slab's_band_edges_from_the_vacuum_eV": {"r²SCAN+rVV10": {"highest_filled": -5.23, "lowest_empty": -2.35}, "HSE06-D3(BJ)": {"highest_filled": -5.87, "lowest_empty": -2.41}}}}, "precursor_on_the_clean_surfaces": {"Mo(110)": {"doubts": ["Some of these results are doubtful; see the notes after them."], "whole_molecule": {"held_by": "3 bonds between its Mo and the face's Mo and 15 bonds between its C and the face's Mo", "shortest_distances_Å": {"its Mo to the face's Mo": 2.44, "its C to the face's Mo": 2.16}, "its_most_stretched_bond": "Mo–C, by 128%", "bader_charge_of_the_bound_molecule_e": -2.13, "binding_energy_eV": {"r²SCAN+rVV10": -4.48, "rev-vdW-DF2": -4.0, "optB88-vdW": -3.71, "spread": "0.77 eV (17%)"}, "vibrations": "calculated"}, "fastest_reaction_by_r²SCAN+rVV10_at_250_C": {"equation": "Mo(C₆H₆)₂ → C₁₂H₁₁Mo* + H*, by C–H scission", "doubts": ["Its top is the highest structure on the lowest way through all that DFT's search calculated, and may be no true saddle.", "Some of these results are doubtful; see the notes after them."], "sort": "scission of one of its C–H bonds", "lengths_at_its_top_Å": {"C–H, parting": 1.58}, "bader_charge_of_the_gas's_atoms_at_its_end_e": -2.71, "reaction_energy_eV": {"r²SCAN+rVV10": -4.9, "rev-vdW-DF2": -4.37, "optB88-vdW": -4.07, "spread": "0.83 eV (17%)"}, "vibrations": "calculated", "log10_prefactor_per_second_at_250_C": 13.2, "notes_on_the_results": {"doubts": ["An approximate top stands in for its transition state, so its rate is rough.", "On its path the molecule comes near its periodic image, so the values include that contact."]}}, "log10_rate_of_the_fastest_reaction_per_site_per_second": {"r²SCAN+rVV10": [4.2, 4.2, 4.1], "rev-vdW-DF2": [4.2, 4.2, 4.1], "optB88-vdW": [4.2, 4.2, 4.1], "spread": [0.0, 0.0, 0.0]}, "notes_on_the_results": {"doubts": ["The bound molecule comes within 2.0 Å of its periodic image, so its energy includes that contact.", "The bound molecule has a bond far longer than in the gas (Mo–C, by 128%), so it's only loosely called whole. Its binding, and the barriers that count from it, are those of a molecule that has already opened or partly come apart."]}}, "AlN": {"cell": "1.00 nm², 144 atoms before the gas, 1×1 k-points and 510 eV", "whole_molecule": {"held_by": "no bond or hydrogen bond, going by distances", "shortest_distances_Å": {"its C to the face's H": 2.63}, "bader_charge_of_the_bound_molecule_e": 0.02, "binding_energy_eV": {"r²SCAN+rVV10": -0.62, "rev-vdW-DF2": -0.52, "optB88-vdW": -0.7, "HSE06-D3(BJ)": -0.6, "spread": "0.18 eV (29%)"}, "vibrations": "calculated", "desorption": {"log10_prefactor_per_second_at_250_C": 16.1, "log10_rate_constant_per_second": {"r²SCAN+rVV10": [10.0, 11.2, 12.0], "rev-vdW-DF2": [11.2, 12.1, 12.8], "optB88-vdW": [9.0, 10.4, 11.3], "HSE06-D3(BJ)": [10.3, 11.4, 12.2], "spread": [2.2, 1.7, 1.5]}}}, "fastest_reaction_by_r²SCAN+rVV10_at_250_C": {"equation": "Mo(C₆H₆)₂ → Mo(C₆H₆)* + C₆H₆", "doubts": ["Some of these results are doubtful; see the notes after them."], "sort": "loss of its C₆H₆ to the gas", "lengths_at_its_top_Å": {"Mo–C, parting": 4.26, "Mo–N, forming": 3.33}, "reaction_energy_with_the_by_product_in_the_gas_eV": {"r²SCAN+rVV10": 0.97, "rev-vdW-DF2": 0.94, "optB88-vdW": 0.8, "HSE06-D3(BJ)": 0.94, "spread": "0.17 eV (18%)"}, "vibrations": "calculated and estimated", "log10_prefactor_per_second_at_250_C": 12.0, "notes_on_the_results": {"doubts": ["A constrained structure stands in for its transition state, so its rate is rough.", "Bonds other than its own changed too, and the energies include that."]}}, "log10_rate_of_the_fastest_reaction_per_site_per_second": {"r²SCAN+rVV10": [-20.9, -17.0, -14.3], "rev-vdW-DF2": [-19.5, -15.9, -13.3], "optB88-vdW": [-14.5, -11.8, -9.9], "HSE06-D3(BJ)": [-22.2, -18.0, -15.2], "spread": [7.7, 6.2, 5.3]}, "other_reactions": [{"equation": "N–H* + Mo(C₆H₆)₂ → N–Mo(C₆H₆)(C₆H₆·H)*", "r²SCAN+rVV10": {"reaction_energy_eV": 1.67}, "notes_on_the_results": {"doubts": ["At 250 °C its product mostly falls back."]}}]}}, "co_reactant_on_the_clean_surface": {"Mo(110)": {"whole_molecule": {"held_by": "2 bonds between its H and the face's Mo", "shortest_distances_Å": {"its H to the face's Mo": 1.88}, "its_most_stretched_bond": "H–H, by 17%", "bader_charge_of_the_bound_molecule_e": -0.17, "binding_energy_eV": {"r²SCAN+rVV10": -0.5, "rev-vdW-DF2": -0.4, "optB88-vdW": -0.35, "spread": "0.15 eV (30%)"}, "vibrations": "calculated", "desorption": {"log10_prefactor_per_second_at_250_C": 14.5, "log10_rate_constant_per_second": {"r²SCAN+rVV10": [10.2, 10.9], "rev-vdW-DF2": [10.3, 11.1, 11.7], "optB88-vdW": [10.9, 11.6, 12.1]}}}, "fastest_reaction_by_r²SCAN+rVV10_at_250_C": {"equation": "H₂ → H* + H*", "sort": "scission of its H–H bond", "lengths_at_its_top_Å": {"H–H, parting": 1.06}, "bader_charge_of_the_gas's_atoms_at_its_end_e": -0.98, "barrier_eV": {"r²SCAN+rVV10": 0.05, "rev-vdW-DF2": 0.07, "optB88-vdW": 0.08, "spread": "0.03 eV"}, "top_eV": {"r²SCAN+rVV10": -0.45, "rev-vdW-DF2": -0.34, "optB88-vdW": -0.27, "spread": "0.18 eV (40%)"}, "reaction_energy_eV": {"r²SCAN+rVV10": -1.62, "rev-vdW-DF2": -1.41, "optB88-vdW": -1.33, "spread": "0.29 eV (18%)"}, "vibrations": "calculated"}, "log10_rate_of_the_fastest_reaction_per_site_per_second": {"r²SCAN+rVV10": [6.3, 6.2, 6.2], "rev-vdW-DF2": [6.3, 6.2, 6.1], "optB88-vdW": [6.2, 6.2, 6.1], "spread": [0.1, 0.0, 0.1]}}}, "co_reactant_on_what_the_precursor_leaves_at_250_C": {"AlN": {"the_fragment": "It's the product of Mo(C₆H₆)₂ → Mo(C₆H₆)* + C₆H₆. The fragment is taken as given. By r²SCAN+rVV10 at 250 °C and 10 Pa it forms at 10^-17.0 s⁻¹ for each site. That first reaction has doubts of its own. An atom that is called the face's may be the fragment's.", "cell": "1.00 nm², 157 atoms before the gas, 1×1 k-points and 510 eV", "whole_molecule": {"held_by": "no bond or hydrogen bond, going by distances", "shortest_distances_Å": {"its H to the face's H": 2.38}, "bader_charge_of_the_bound_molecule_e": 0.0, "binding_energy_eV": {"r²SCAN+rVV10": -0.05, "rev-vdW-DF2": -0.05, "optB88-vdW": -0.08, "HSE06-D3(BJ)": -0.07, "spread": "0.03 eV"}, "vibrations": "calculated", "desorption": {"log10_prefactor_per_second_at_250_C": 11.3, "log10_rate_constant_per_second": {"r²SCAN+rVV10": [11.7, 11.6, 11.5], "rev-vdW-DF2": [11.7, 11.6, 11.6], "optB88-vdW": [11.3, 11.3, 11.3], "HSE06-D3(BJ)": [11.5, 11.5, 11.4], "spread": [0.4, 0.3, 0.3]}}}, "fastest_reaction_by_r²SCAN+rVV10_at_250_C": {"equation": "Mo(C₆H₆)* + H₂ → Mo(H₂)* + C₆H₆, with the co-reactant's H–H bond parted", "doubts": ["Some of these results are doubtful; see the notes after them."], "sort": "displacement of the fragment's C₆H₆", "lengths_at_its_top_Å": {"Mo–C, parting": 4.7, "Mo–H, forming": 1.69}, "reaction_energy_with_the_by_product_in_the_gas_eV": {"r²SCAN+rVV10": 1.56, "rev-vdW-DF2": 2.11, "optB88-vdW": 1.97, "HSE06-D3(BJ)": 1.43, "spread": "0.68 eV (44%)"}, "vibrations": "calculated and estimated", "log10_prefactor_per_second_at_250_C": 9.7, "notes_on_the_results": {"doubts": ["A constrained structure stands in for its transition state, so its rate is rough."]}}, "other_reactions": [{"equation": "Mo(C₆H₆)* + H₂ → MoH(C₆H₆·H)*", "r²SCAN+rVV10": {"reaction_energy_eV": -0.45}, "notes_on_the_results": {"doubts": ["No path was found."]}}]}}, "comparison": {"about": "These are calculated steps on ideal slabs, and no forecast of whether or where a film grows, even where the methods agree. A rule that we built on such steps called 22 of 50 published cases of selective deposition rightly (44%), where always saying “no selectivity” gets 25. What follows comes from the same states as the rates above. The precursor's uptake is how often an empty site gains it for at least a second. Where the bound molecule stays that long, every collision is assumed to count, less any that a calculated saddle before that state turns back. Otherwise it's the collisions times the chance of its likeliest reaction that leaves its central atom there. It has a range where a product can fall back or carry that atom off, or where the whole molecule, if it ignored its neighbours, would fill most sites but leaves within a second, as the further step that uses that state up takes a second or no time. Where r²SCAN+rVV10 has a by-product leave within that second, its calculated exit is the further step, and gives no range.", "log10_of_the_precursor's_uptake_on_Mo(110)_over_that_on_AlN": {"r²SCAN+rVV10": [25.1, 21.1, 18.4], "rev-vdW-DF2": [23.7, 20.0, 17.5], "optB88-vdW": [18.7, 15.9, 14.0], "spread": [5.2, 4.4]}, "at_250_C": "By r²SCAN+rVV10, on Mo(110) the precursor binds by 4.5 eV and stays, and is assumed to be taken up at every collision, which is an upper limit, as any barrier on its way in is left out. On Mo(110) its bound state already has a bond far longer than in the gas, and so is partly reacted. On AlN the precursor is taken up by reacting (Mo(C₆H₆)₂ → Mo(C₆H₆)* + C₆H₆), at under 10^-10 s⁻¹. On AlN the top is no saddle, so the rate is rough. On AlN that reaction may have an easier way than the one that is given, so the rate may be too low. Its calculated uptake is at least tenfold faster on Mo(110) by all 3 methods."}, "run_times": {"about": "Measured hours of all the calculations that this pair draws on, most of which other records share. A card is a GPU.", "programs": ["dft", "dft", "PET-MAD-S 1.6.0", "simple-dftd3 1.7"], "r²SCAN+rVV10": {"core_hours": 1191.58}, "rev-vdW-DF2": {"core_hours": 36.49}, "optB88-vdW": {"core_hours": 34.08}, "HSE06-D3(BJ)": {"core_hours": 27.88, "card_hours": 0.01}, "ωB97M-V": {"core_hours": 13.71}, "searches, and other runs": {"core_hours": 328.47, "card_hours": 0.25}}}